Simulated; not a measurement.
{"formula": "AgNb3O8", "space_group": "Ibam", "property": "point defect", "of": {"defect": "Cl on O's site", "site": ["O", "8j", 0.0125, 0.1682, 0]}, "method": {"name": "HSE06 supercell at one k-point, with the atoms held where r²SCAN left them after a search in PBEsol, and corrected for its size", "program": "VASP 6.6.1, with our DFT code for the band gap and the permittivities, and pydefect 0.10.1 for the correction", "known_error": "Twenty donors' levels were 0.13 eV from measured ones on average, but the eight deeper than 0.1 eV were 0.3 off and the worst 1.2."}, "notes": ["Only the nearest neighbours are listed, so longer bonds may be left out.", "In such a compound of Nb, HSE06's gap may be too wide as well as too narrow, and the levels' depths err with it.", "The remaining notes are on the crystal's structure and ground state.", "The measured crystal that matches it was made under high pressure, and may be only metastable at normal pressure.", "A real form can lie above another if it is made at high pressure or temperature. DFT can also misrank two forms, as r²SCAN puts rutile above anatase, and hcp Co above bcc.", "r²SCAN puts Cu's and Ag's filled d levels too high, so such a compound's gap is typically 0.8 to 1.5 eV too narrow, and can close."], "values": {"host_band_gap_eV": 3.04, "stable_charges": [1, 0], "further_charges_may_be_stable": true, "transition_levels": [{"charges": "+1/0", "above_valence_band_eV": 2.65, "below_conduction_band_eV": 0.38}]}, "structure": {"cell": {"a": 7.399, "b": 10.355, "c": 7.049}, "sites": [["Ag", "4a", 0, 0, 0.25], ["Nb", "4b", 0.5, 0, 0.25], ["Nb", "8j", 0.245, 0.2338, 0], ["O", "8j", 0.0125, 0.1682, 0], ["O", "8j", 0.1094, 0.5746, 0], ["O", "16k", 0.1925, 0.3581, 0.1994]], "relaxed_in": "r²SCAN", "starting_structure": "a measured one from the Crystallography Open Database"}, "ground_state": {"method": "r²SCAN", "program": "our DFT code", "energy_above_hull_meV_per_atom": 9, "magnetic_order": "none"}, "notes_on_the_results": {"notes": ["Charges from +1 to −1 were calculated, in a supercell of 96 atoms whose images lie 10.2 Å apart. There, at one k-point, VASP relaxed ten defect structures with PBEsol, and then, with r²SCAN, the best at each charge that the defect held. A relaxation stops, often at its first step in the second functional, once it is predicted to gain under 4 meV more in the first or 8 meV in the second, and that gain is counted. One that runs out of steps may have up to 50 meV left. The size correction (after Kumagai and Oba) uses a static permittivity of 24 to 75 by axis. Of three sites it is on the one that is lowest at a charge of +1, by 1.33 and 2.47 eV in PBEsol. Its other charges were started only there, and on another site its levels may differ.", "VASP then ran HSE06 on two of the defect's structures and on the perfect cell, with the atoms held. Those are the states that were stable in r²SCAN or might become so, and the hybrid hasn't tested any other charge. The valence-band top is the perfect cell's highest level, moved by r²SCAN's step from its k-point to the true top, and the gap of 3.0 eV is HSE06's by our DFT code.", "As the Fermi level rises through the gap, the defect's charge goes from +1 to 0. (+1/0) lies 2.65 eV above the valence-band top and 0.38 eV below the conduction-band bottom. No negative state was found to be stable in the gap (but no starting structure put a second electron into the first one's distortion).", "Counting from the valence-band top, the study from r²SCAN's energies, in the same gap, has (+1/0) at 2.69 eV. Not all of that study's levels are settled.", "At a charge of +1, it has 2 Ag at 2.48 Å, 2 Nb at 2.52 to 2.62 Å and 3 O at 2.85 to 3.00 Å, where O had 2 Nb at 1.85 to 2.22 Å, 2 Ag at 2.48 Å and 3 O at 2.77 to 2.96 Å, and lies 0.5 Å off the site. At a charge of 0, with one unpaired electron and 55% of the atoms' spin on two Nb, it has 2 Ag at 2.48 Å, 2 Nb at 2.55 to 2.61 Å and 3 O at 2.85 to 3.02 Å, where O had 2 Nb at 1.85 to 2.22 Å, 2 Ag at 2.48 Å and 3 O at 2.77 to 2.96 Å, and lies 0.5 Å off the site.", "The study in r²SCAN traps an electron 0.35 eV from the conduction-band bottom, at a charge of 0. Methods can differ by half an eV or more on such a carrier, even on one structure.", "The remaining notes are on the crystal's structure and ground state.", "The crystal lies 9 meV per atom above another structure of this formula, one built by analogy with a form of AgTa₃O₈, in space group P2_1/c."]}, "run_times": {"this_property": ["Our DFT code, r²SCAN single point (24 atoms, 45 k-points): 9 s on 4 vCPUs (Intel Xeon).", "Our DFT code, HSE06 single point with band energies (24 atoms, 45 k-points, bands at 2 k-points): 2.2 min on 16 vCPUs (Intel Xeon).", "Our DFT code, r²SCAN single point with band energies (24 atoms, 4×4×4 k-mesh, bands at 4 k-points): 19 s on 4 vCPUs (Intel Xeon).", "Our DFT code, r²SCAN DFPT Γ-point phonons, permittivity and Born charges with their ground state (24 atoms, 72 k-points, 192-point k-mesh for the field's response in a reduced basis): 39 min on 16 vCPUs (Intel Xeon).", "pydefect, finite-size charge corrections, 14 runs: 2 to 5 s each on 4 vCPUs (AMD EPYC), summing to 47 s.", "Its runs, timed or not, include those on the perfect crystal, and the semilocal search for the defect's structures."]}}